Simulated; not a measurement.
{"material": "amorphous SiO₂/largely crystalline HfO₂ with an oxide layer of 50% Bi and 50% Sc, at 3.6×10¹⁴ cations/cm²", "family": "thinner and thicker dipole layers between amorphous silica and largely crystalline hafnia", "design": {"dopant": "Sc", "codopant": "Bi", "share": 50, "cations": 4}, "added_cations_1e14_per_cm2": {"Bi": 1.81, "Sc": 1.81}, "method": "Learned potentials made this structure. NEP89 quenched the two films, and PET-MAD relaxed them, and then, with every mass set to 25 u, melted the middle of the stack at 5000 K, held it at 3200 K for 4.5 ps, cooled it to 1400 K in 9 ps and then to 100 K, and relaxed it. r²SCAN at 500 eV (PAW, Γ point, dipole correction) then relaxed it for up to 12 steps, towards 0.12 eV/Å. Atoms tagged 0 stayed where the potentials put them, and those tagged 2 moved as one body. The undoped stacks' and crystalline oxides' values were calculated beforehand in the DFT code, with the same PAW files. A threshold shift is the vacuum step of a blank, which is the same stack with a layer of HfO₂, less this stack's. The blank's layer has as many cations as this one. What HSE06 adds to the blank is taken from a blank with eight. No cell was tested for whether bonds still join the silica to the hafnia.", "check_against_measurements": "At this dose the method failed its check. With La, Al and Y, mean shifts from the blank were 0.165 V off, where predicting no shift gives 0.166, though the three came out in the measured order. From the stack with no layer, which wasn't the check's zero, they were 0.05 V off. The measured values were interpolated or scaled from other doses, and the other elements and quantities are unchecked at this one. No measured shift was compared for Bi. Measured with Sc alone, in other stacks: −0.05 V for a whole film of its oxide, with fixed charge taken out (Adachi et al., ECS Transactions 11(4), 157, 2007).", "limits": "There is no silicon channel, gate metal or fixed charge, and the layer was put at the interface by hand. The potentials have no explicit long-range electrostatics. PET-MAD's energies favour large dipoles more than r²SCAN's do, so it probably exaggerates differences between layers. The slab's free faces can set its gap. The melt's height is fixed by an assumed volume for each oxide, which the added thickness mostly repeats.", "note": "This is one small glass. Its step scatters from glass to glass by 0.6 to 1.2 V, depending on the layer, so only the mean of many is a prediction. A state's shares are as the DFT code divides it among the atoms, and another division would give other shares.", "zero_of_the_shifts": "The blank only adds HfO₂ to HfO₂, which should shift nothing, yet its vacuum step lies 0.21 ± 0.05 V from that of the stack with no layer, for an unknown cause. So the zero of these shifts is unsure by about that much, and those from the blank were mostly more negative than the measured ones.", "threshold_shift_of_all_cells_V": {"mean": -0.332, "standard_error": 0.062, "cells": 126, "mean_from_the_stack_with_no_layer": -0.119}, "r2SCAN": {"vacuum_step_hafnia_less_silica_eV": -1.997, "slab_gap_eV": 3.76, "highest_filled_state_shares": {"Si": 0.02, "O": 0.79, "Hf": 0.02, "Sc": 0.0, "Bi": 0.16}, "lowest_empty_state_shares": {"Si": 0.0, "O": 0.37, "Hf": 0.63, "Sc": 0.0, "Bi": 0.0}, "threshold_shift_V": 0.845, "largest_force_left_eV_per_angstrom": 0.029, "dopants": {"Bi": {"effective_coordination_number": 2.94, "oxygen_bond_angstrom": 2.113, "share_of_its_oxygens_on_Si": 0.33, "share_of_its_oxygens_on_Hf": 0.67}, "Sc": {"effective_coordination_number": 5.63, "oxygen_bond_angstrom": 2.127, "share_of_its_oxygens_on_Si": 0.44, "share_of_its_oxygens_on_Hf": 0.67}}, "Si_O_Si_bridges": 42, "oxygens_on_one_Si": 12, "O_O_bonds": 0}, "structure_from_the_learned_potentials": {"cell_angstrom": [10.5, 10.5, 28.0], "elements": "Si O O O O Si O Si O O O O O O O O Si O O O O Si Si O Si Si Si Si O O O O O O O O O Si O O O Si Si O O O Si O Si Si Si Si O O Si O O O O O O O Si Si O O Si Si O Si O O Hf O O O Hf O O Hf O Hf Hf Hf O O O Hf Hf Hf O O O O O O O O O O O Hf O Hf Hf O O O Hf Hf O Hf O Hf O O O O O Hf Hf O O O O O Hf O O O O Hf Hf O Hf O O O O O O O Hf Hf Sc O Sc Bi O O O O Bi O", "tags": "1111100110011010000000000111011101111111110010011001101101101011000000012121111111212112121212121221222211211111112122222122211122122111222212221111111111", "positions_angstrom": [[1.333, 9.435, 11.282], [6.181, 4.011, 11.669], [8.142, 10.026, 13.282], [1.303, 7.985, 10.636], [4.201, 0.159, 10.485], [8.188, 0.898, 6.877], [1.486, 5.811, 5.228], [3.696, 0.271, 12.022], [0.219, 6.155, 12.034], [5.612, 6.841, 7.225], [10.018, 4.666, 8.488], [8.076, 3.298, 9.972], [9.772, 1.983, 13.854], [2.063, 1.444, 7.848], [8.643, 9.122, 10.557], [3.98, 1.221, 5.9], [5.26, 0.381, 6.47], [0.76, 6.857, 7.544], [5.217, 0.581, 8.071], [10.128, 4.132, 5.981], [8.543, 2.496, 7.204], [6.962, 6.324, 8.023], [1.515, 7.2, 6.137], [6.756, 0.891, 6.065], [4.861, 9.972, 9.179], [1.542, 6.468, 11.178], [9.283, 2.284, 10.43], [9.396, 2.799, 16.917], [9.312, 0.175, 5.903], [2.817, 1.617, 12.23], [8.232, 5.628, 11.352], [2.87, 6.288, 12.039], [3.102, 7.544, 6.351], [0.021, 9.84, 12.141], [6.293, 2.872, 14.103], [2.632, 9.543, 12.257], [6.238, 9.37, 9.77], [10.31, 3.277, 13.061], [1.558, 10.489, 10.082], [10.233, 1.636, 9.265], [6.574, 5.449, 9.367], [5.566, 4.043, 13.198], [1.259, 4.335, 5.942], [4.125, 8.691, 8.486], [1.593, 5.59, 9.818], [7.865, 5.227, 7.158], [2.407, 1.551, 6.218], [8.757, 7.133, 13.49], [9.244, 5.893, 12.589], [0.943, 5.465, 8.365], [9.067, 4.085, 7.237], [7.726, 9.155, 9.212], [5.597, 5.541, 13.814], [0.387, 9.993, 7.767], [8.923, 10.078, 11.864], [10.225, 3.093, 11.444], [1.448, 0.438, 5.522], [8.571, 1.102, 11.322], [3.977, 3.712, 13.172], [7.754, 7.709, 8.456], [1.364, 3.631, 13.276], [8.077, 10.421, 8.222], [7.253, 4.593, 10.587], [2.711, 2.763, 13.375], [0.643, 8.482, 5.585], [5.111, 9.277, 6.146], [0.287, 9.986, 6.144], [4.492, 8.036, 7.029], [2.027, 2.975, 5.484], [0.948, 0.635, 8.769], [1.867, 4.512, 7.445], [4.357, 3.739, 16.545], [8.521, 9.701, 21.233], [1.077, 2.529, 19.316], [4.641, 9.694, 22.719], [8.636, 6.507, 19.102], [0.406, 0.708, 18.857], [6.886, 0.57, 15.63], [8.762, 9.712, 19.103], [2.202, 6.577, 17.018], [3.785, 2.578, 18.964], [4.729, 7.93, 18.629], [0.687, 0.94, 22.33], [4.947, 10.181, 15.069], [7.406, 0.952, 20.95], [9.077, 3.839, 18.202], [3.122, 9.485, 15.152], [5.938, 0.947, 22.344], [7.569, 5.414, 17.846], [3.278, 6.185, 21.239], [3.653, 9.671, 19.163], [1.832, 9.687, 22.758], [3.416, 6.27, 19.125], [4.641, 6.189, 22.721], [0.441, 3.284, 16.725], [1.833, 6.184, 22.758], [6.622, 1.414, 18.224], [7.086, 6.201, 22.772], [1.836, 2.686, 22.757], [2.417, 5.934, 15.206], [4.691, 4.444, 20.756], [0.689, 7.938, 22.335], [4.687, 0.942, 20.758], [0.688, 4.437, 22.334], [2.627, 2.62, 16.741], [5.954, 8.492, 14.956], [4.644, 2.696, 22.713], [5.876, 6.253, 18.506], [7.68, 10.366, 17.502], [10.027, 8.05, 18.453], [1.71, 0.786, 17.236], [4.778, 0.757, 18.621], [6.345, 3.859, 17.998], [0.529, 4.313, 18.775], [9.934, 0.952, 20.746], [8.723, 8.766, 16.628], [9.938, 7.946, 20.751], [4.691, 7.937, 20.761], [9.891, 9.701, 22.704], [5.938, 4.447, 22.346], [8.524, 6.2, 21.239], [4.427, 1.129, 16.634], [7.409, 7.949, 20.953], [7.087, 2.698, 22.766], [7.084, 9.698, 22.763], [7.73, 6.201, 16.095], [4.476, 4.53, 18.48], [5.96, 9.434, 17.969], [2.16, 0.937, 20.942], [9.892, 6.195, 22.712], [2.357, 4.487, 17.756], [8.522, 2.701, 21.235], [3.277, 9.688, 21.241], [0.869, 9.359, 19.057], [7.799, 7.838, 15.044], [9.348, 4.528, 13.48], [9.936, 4.449, 20.75], [2.164, 7.936, 20.949], [7.408, 4.454, 20.955], [2.16, 4.437, 20.944], [9.432, 1.23, 17.482], [9.894, 2.697, 22.706], [5.94, 7.944, 22.348], [3.276, 2.689, 21.236], [6.094, 2.614, 16.369], [4.848, 0.198, 13.165], [7.881, 1.502, 14.048], [3.816, 6.8, 13.866], [2.624, 2.084, 14.851], [0.636, 6.314, 18.442], [0.875, 8.142, 16.706], [3.82, 7.644, 16.946], [1.202, 9.948, 15.568], [8.169, 2.905, 15.917]]}, "structure_after_r2SCAN": {"cell_angstrom": [10.5, 10.5, 28.0], "elements": "Si O O O O Si O Si O O O O O O O O Si O O O O Si Si O Si Si Si Si O O O O O O O O O Si O O O Si Si O O O Si O Si Si Si Si O O Si O O O O O O O Si Si O O Si Si O Si O O Hf O O O Hf O O Hf O Hf Hf Hf O O O Hf Hf Hf O O O O O O O O O O O Hf O Hf Hf O O O Hf Hf O Hf O Hf O O O O O Hf Hf O O O O O Hf O O O O Hf Hf O Hf O O O O O O O Hf Hf Sc O Sc Bi O O O O Bi O", "tags": "1111100110011010000000000111011101111111110010011001101101101011000000012121111111212112121212121221222211211111112122222122211122122111222212221111111111", "positions_angstrom": [[1.453, 9.45, 11.252], [6.37, 4.089, 11.616], [8.328, 9.995, 13.295], [1.509, 8.015, 10.585], [4.203, 0.206, 10.433], [8.188, 0.898, 6.877], [1.486, 5.811, 5.228], [3.765, 0.374, 11.968], [0.436, 6.23, 12.038], [5.612, 6.841, 7.225], [10.018, 4.666, 8.488], [8.138, 3.262, 9.925], [10.052, 2.048, 13.762], [2.063, 1.444, 7.848], [8.674, 9.174, 10.529], [3.98, 1.221, 5.9], [5.26, 0.381, 6.47], [0.76, 6.857, 7.544], [5.217, 0.581, 8.071], [10.128, 4.132, 5.981], [8.543, 2.496, 7.204], [6.962, 6.324, 8.023], [1.515, 7.2, 6.137], [6.756, 0.891, 6.065], [4.861, 9.972, 9.179], [1.73, 6.491, 11.12], [9.35, 2.296, 10.419], [9.667, 3.0, 16.659], [9.312, 0.175, 5.903], [2.876, 1.714, 12.118], [8.49, 5.63, 11.141], [3.113, 6.302, 11.879], [3.102, 7.544, 6.351], [0.121, 9.786, 12.106], [6.479, 2.962, 13.973], [2.717, 9.639, 12.263], [6.24, 9.37, 9.781], [10.503, 3.367, 12.95], [1.598, 10.527, 10.073], [10.214, 1.594, 9.244], [6.609, 5.452, 9.357], [5.726, 4.136, 13.106], [1.259, 4.335, 5.942], [4.125, 8.691, 8.486], [1.64, 5.587, 9.789], [7.865, 5.227, 7.158], [2.407, 1.551, 6.218], [8.842, 7.213, 13.217], [9.414, 5.941, 12.436], [0.943, 5.465, 8.365], [9.067, 4.085, 7.237], [7.723, 9.159, 9.2], [5.766, 5.62, 13.731], [0.387, 9.993, 7.767], [9.04, 10.068, 11.837], [10.35, 3.133, 11.345], [1.448, 0.438, 5.522], [8.687, 1.146, 11.424], [4.161, 3.771, 13.001], [7.754, 7.709, 8.456], [1.54, 3.793, 13.119], [8.077, 10.421, 8.222], [7.402, 4.621, 10.506], [2.862, 2.89, 13.232], [0.643, 8.482, 5.585], [5.111, 9.277, 6.146], [0.287, 9.986, 6.144], [4.492, 8.036, 7.029], [2.027, 2.975, 5.484], [0.948, 0.635, 8.769], [1.867, 4.512, 7.445], [4.6, 3.89, 16.293], [8.845, 9.886, 20.957], [1.424, 2.709, 18.946], [4.964, 9.879, 22.443], [8.954, 6.687, 18.831], [0.693, 0.87, 18.584], [7.138, 0.738, 15.422], [9.082, 9.905, 18.84], [2.487, 6.769, 16.732], [4.096, 2.765, 18.706], [5.03, 8.109, 18.35], [1.01, 1.124, 22.054], [5.191, 10.327, 14.909], [7.73, 1.137, 20.674], [9.347, 4.035, 17.944], [3.381, 9.628, 14.981], [6.262, 1.132, 22.068], [7.87, 5.641, 17.556], [3.602, 6.37, 20.963], [3.952, 9.845, 18.891], [2.155, 9.872, 22.482], [3.723, 6.466, 18.864], [4.964, 6.373, 22.445], [0.703, 3.506, 16.449], [2.156, 6.369, 22.482], [6.918, 1.627, 17.99], [7.409, 6.385, 22.496], [2.159, 2.87, 22.481], [2.681, 6.12, 14.925], [5.014, 4.629, 20.48], [1.012, 8.122, 22.058], [5.01, 1.127, 20.482], [1.011, 4.622, 22.057], [2.863, 2.796, 16.586], [6.193, 8.644, 14.766], [4.967, 2.881, 22.437], [6.195, 6.456, 18.267], [7.987, 10.58, 17.262], [10.32, 8.232, 18.14], [1.955, 0.93, 16.962], [5.096, 0.93, 18.375], [6.625, 4.085, 17.683], [0.808, 4.517, 18.504], [10.257, 1.136, 20.47], [9.055, 9.065, 16.334], [10.262, 8.13, 20.475], [5.014, 8.121, 20.485], [10.214, 9.885, 22.428], [6.261, 4.632, 22.07], [8.847, 6.385, 20.963], [4.692, 1.296, 16.419], [7.732, 8.133, 20.677], [7.41, 2.883, 22.49], [7.407, 9.883, 22.487], [8.103, 6.53, 15.883], [4.779, 4.728, 18.202], [6.27, 9.63, 17.728], [2.483, 1.122, 20.666], [10.216, 6.38, 22.436], [2.64, 4.698, 17.5], [8.845, 2.886, 20.959], [3.6, 9.873, 20.964], [1.168, 9.523, 18.766], [8.084, 8.16, 14.748], [9.481, 4.579, 13.344], [10.259, 4.634, 20.474], [2.488, 8.12, 20.673], [7.732, 4.639, 20.679], [2.484, 4.621, 20.668], [9.712, 1.447, 17.248], [10.218, 2.882, 22.43], [6.263, 8.129, 22.072], [3.6, 2.873, 20.959], [6.343, 2.79, 16.131], [4.998, 0.354, 13.016], [8.122, 1.649, 13.876], [4.095, 6.97, 13.63], [2.8, 2.213, 14.7], [0.948, 6.509, 18.188], [1.141, 8.31, 16.404], [4.144, 7.773, 16.664], [1.457, 10.148, 15.28], [8.429, 3.068, 15.668]]}, "run_times": ["melt and quench of 2 cells with the learned potential PET-MAD, 64 runs (154 atoms): 2,175 to 4,203 s each on 4 vCPUs (AMD EPYC, Intel Xeon).", "r²SCAN relaxation, 128 runs (154 atoms): 75 to 1,168 s each on 16 vCPUs (AMD EPYC, Intel Xeon).", "HSE06 single point, 4 runs (154 atoms): 345 to 671 s each on 16 vCPUs (AMD EPYC, Intel Xeon)."]}